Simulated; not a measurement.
{"formula": "Eu7Cl2F12", "space_group": "P-6", "property": "band gap", "method": {"name": "HSE06, without phonons or spin–orbit coupling", "program": "our DFT code", "known_error": "In our tests on three rock-salt chalcogenides of divalent europium, HSE06's gap was 1 to 1.5 eV narrower than the measured one, and we have no test on its other compounds."}, "notes": ["With divalent europium this gap depends on the code: VASP's is usually about 0.3 eV narrower than our DFT code's.", "HSE06 with spin–orbit coupling isn't set up here for magnets.", "The remaining notes are on the crystal's structure and ground state.", "r²SCAN can make the volume of a compound of divalent Eu 5% too small.", "r²SCAN puts europium's filled 4f states too high, so the real gap may be much wider than r²SCAN's.", "r²SCAN can choose the wrong magnetic order, or give one to a crystal that really has none."], "caution": "The crystal's structure or ground state is in some doubt; see the notes after the results.", "structure": {"cell": {"a": 9.98, "c": 3.894}, "sites": [["Eu", "1a", 0, 0, 0], ["Eu", "3j", 0.4104, 0.1119, 0], ["Eu", "3k", 0.1148, 0.7119, 0.5], ["Cl", "1c", "1/3", "2/3", 0], ["Cl", "1f", "2/3", "1/3", 0.5], ["F", "3j", 0.1192, 0.2762, 0], ["F", "3j", 0.4303, 0.3688, 0], ["F", "3k", 0.0479, 0.4353, 0.5], ["F", "3k", 0.2153, 0.1203, 0.5]], "relaxed_in": "r²SCAN", "starting_structure": "a calculated one from the Materials Project"}, "values": {"band_gap_eV": 2.99, "gap_type": "direct", "valence_top_at": "Γ", "conduction_bottom_at": "Γ", "least_direct_gap_eV": 2.99, "band_gap_with_spin_orbit_eV": null}, "ground_state": {"method": "r²SCAN", "program": "our DFT code", "energy_above_hull_meV_per_atom": 0, "band_gap_eV": 0.86, "magnetic_order": "ferromagnetic", "kind_of_order_is_decided_in_this_method": false}, "notes_on_the_results": {"notes": ["Both edges belong to the majority spin.", "The valence bands are as high at K, to within 0.01 eV.", "The remaining notes are on the crystal's structure and ground state.", "The magnetic order is undecided, since the lowest states are too close to rank with confidence.", "The gap depends on the order: in r²SCAN and on the same k-points, another state, with a net moment of 7.0 μB per formula unit, has a gap that is 0.14 eV wider."]}, "run_times": {"this_property": ["Our DFT code, HSE06 single point with band energies (21 atoms, 54 k-points, bands at 2 k-points, spin-polarised): 3.0 min on 16 vCPUs (AMD EPYC)."]}}